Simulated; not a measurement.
{"formula": "LaCuCmO4", "space_group": "I4mm", "property": "magnetic ground state among collinear orders", "method": {"name": "r²SCAN", "program": "dft", "known_error": "On compounds of Ce, Yb and the actinides in our tests, it told rightly whether a magnet has a net moment or is an antiferromagnet in 29 of 41, and gave moments to 30 of 43 that have no magnetic order."}, "notes": ["The moments are spins alone, and a site's is that within a sphere whose radius is about 0.4 of its atom's shortest bond.", "The values with spin–orbit coupling rest on a further run, with no atom moved and the spins started along c. All the others leave it out.", "Rough estimates, from structures that learned potentials relaxed, put some other structures of this formula higher, and DFT didn't calculate them.", "Nearly all the compounds of Cm from which the hull is built are copies of like elements' compounds, so a missing competing phase is likelier than usual.", "r²SCAN binds monovalent Cu in oxides too weakly against divalent Cu and the metal, by about 0.1 eV for each Cu atom in our test against measurement. So it makes Cu₂O unstable against CuO and Cu, though the real one is stable.", "The fillings of the 5f orbitals in these states weren't compared, so some of the difference between them may not be a coupling of the spins.", "Without a U, r²SCAN can turn an insulating oxide or halide with moments into a metal.", "r²SCAN can give a metal moments that are too large, or that the real one lacks, and can choose the wrong order."], "caution": "Some of these results are doubtful; see the notes after them.", "values": {"magnetic_order": "antiferromagnetic", "kind_of_order_is_decided_in_this_method": true, "net_moment_μB_per_formula_unit": 0.0, "site_moments_μB": {"Cu": [0.44, -0.44], "Cm": [6.31, -6.31]}, "with_spin_orbit": {"sizes_of_spin_moments_μB": {"Cu": 0.41, "Cm": 6.1}}, "without_it_on_the_same_k_points": {"sizes_of_spin_moments_μB": {"Cu": 0.44, "Cm": 6.32}}, "list_of_orders": [{"order": "the ground state's order (spins opposed in half of the Cm–Cu pairs at 3.31 Å, all of the Cu–Cu pairs at 3.95 Å, all of the Cm–Cm pairs at 3.95 Å, all of the Cm–Cu pairs at 4.40 Å and half of the Cm–Cm pairs at 6.77 Å)", "energy_meV_per_magnetic_atom": -24}, {"order": "spins opposed in half of the Cm–Cu pairs at 3.31 Å, all of the Cu–Cu pairs at 3.95 Å, all of the Cm–Cm pairs at 3.95 Å, none of the Cm–Cu pairs at 4.40 Å and half of the Cm–Cm pairs at 6.77 Å", "energy_meV_per_magnetic_atom": -23}, {"order": "parallel spins (no moment on Cu)", "energy_meV_per_magnetic_atom": 0}]}, "structure": {"cell": {"a": 3.956, "c": 12.364}, "sites": [["La", "2a", 0, 0, 0], ["Cu", "2a", 0, 0, 0.3477], ["Cm", "2a", 0, 0, 0.7037], ["O", "4b", 0, 0.5, 0.1063], ["O", "4b", 0, 0.5, 0.3501]], "relaxed_in": "r²SCAN", "starting_structure": "a guess, made by putting other elements into another crystal's structure, with its cell estimated from like compounds, by learned potentials and a fit to DFT's volumes"}, "ground_state": {"method": "r²SCAN", "program": "dft", "energy_above_hull_meV_per_atom": 2}, "notes_on_the_results": {"notes": ["By their coarse meshes of k-points, the list's energies can be several meV off.", "Spins are opposed in all of the Cm–Cm pairs at 3.96 Å and in none at 5.59 Å. The spins form alternating (110) layers, 2.8 Å apart. The pairs that O bridges at over 140° are Cu–O–Cu at 3.96 Å (178°), all opposed.", "This is the lowest state found from nine collinear starts. The list's distances and energies, per Cm, are from rougher runs with fewer k-points, on the structure relaxed from parallel spins. With the two compared states relaxed and with the full k-points, this state lies 21 meV per Cm below parallel spins. The list leaves out further states, from +0.5 up.", "Spin–orbit coupling takes the ground state's density of states at the Fermi level from 0.23 to 0.49 per eV per atom."]}}